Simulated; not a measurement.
{"formula": "V12CuAl3", "space_group": "Pmmm", "property": "Bader charges", "method": {"name": "r²SCAN, with Bader's analysis of the density", "program": "our DFT code", "known_error": "In our tests on over 100 crystals, our DFT code's and VASP's mean charges of an element differed by 0.01 e in the median, and by about 0.3 e at most, in perchlorates, where our DFT code's match a calculation with all the electrons."}, "notes": ["Sites are numbered by element in the order of the structure's list, and are given only where an element's atoms differ by 0.05 e or more.", "A Bader charge is not an oxidation state: in a salt it's usually smaller, and in an alloy it also counts how the atoms share the space.", "Our own script averages the atoms' charges, and gives any maximum of the density on a bond between two like atoms of a non-metal or metalloid to those atoms.", "Electrons between the atoms, as in an electride, count as an atom's unless the density has a maximum there.", "The remaining notes are on the crystal's structure and ground state.", "r²SCAN can give a metal moments that are too large, or that the real one lacks, and can choose the wrong order."], "caution": "The crystal's structure or ground state is in some doubt; see the notes after the results.", "structure": {"cell": {"a": 4.773, "b": 4.781, "c": 9.566}, "sites": [["V", "2m", 0, 0.2535, 0], ["V", "2n", 0, 0.2479, 0.5], ["V", "2s", 0.5, 0, 0.1188], ["V", "2s", 0.5, 0, 0.3692], ["V", "4x", 0.251, 0.5, 0.2467], ["Cu", "1f", 0.5, 0.5, 0], ["Al", "1h", 0.5, 0.5, 0.5], ["Al", "2q", 0, 0, 0.2498]], "relaxed_in": "r²SCAN", "starting_structure": "a calculated one from the Alexandria database"}, "values": {"mean_charges_e": {"V": 0.22, "Cu": -1.32, "Al": -0.45}, "charges_of_unlike_sites_e": {"V1": 0.28, "V2": 0.17, "V3": 0.27, "V4": 0.18, "V5": 0.22, "Al1": -0.48, "Al2": -0.43}, "mean_basin_volumes_Å3": {"V": 13.1, "Cu": 16.3, "Al": 14.9}}, "ground_state": {"method": "r²SCAN", "program": "our DFT code", "energy_above_hull_meV_per_atom": 84, "magnetic_order": "antiferromagnetic"}, "notes_on_the_results": {"notes": ["The remaining notes are on the crystal's structure and ground state.", "In its magnetic order, a distortion shifts atoms by up to 0.03 Å, which is averaged out in the structure that is given."]}, "run_times": {"this_property": ["Our DFT code, r²SCAN single point with Bader charges (32 atoms, 224 k-points, spin-polarised): 12 min on 16 vCPUs (Intel Xeon)."]}}